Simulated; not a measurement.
{"formula": "SnS", "space_group": "Pnma", "property": "point defect", "of": {"defect": "N on S's site"}, "method": {"name": "HSE06 supercell at one k-point, with the atoms held where r²SCAN+rVV10 left them after a search in PBEsol, and corrected for its size", "program": "VASP 6.6.1, with our DFT code for the band gap and the permittivities, and pydefect 0.10.1 for the correction", "known_error": "Only two deep acceptors' levels were checked, which were 0.06 and 0.13 eV deeper than measured."}, "notes": ["Charges from +1 to −1 were calculated, in a supercell of 48 atoms whose images lie 9.7 Å apart. There, at one mean-value k-point, away from Γ, VASP relaxed eight defect structures with PBEsol, and then, with r²SCAN+rVV10, the best at each charge that the defect held. A relaxation stops, often at its first step in the second functional, once it is predicted to gain under 4 meV more in the first or 8 meV in the second, and that gain is counted. One that runs out of steps may have up to 50 meV left. The size correction (after Kumagai and Oba) uses a static permittivity of 23 to 33 by axis.", "Only the nearest neighbours are listed, so longer bonds may be left out.", "A shallow level's depth isn't the hybrid's own, since the model takes its mass and permittivity from the study in r²SCAN."], "caution": "Some of these results are doubtful; see the notes after them.", "structure": {"cell": {"a": 11.176, "b": 3.956, "c": 4.444}, "sites": [["Sn", "4c", 0.1186, 0.25, 0.1289], ["S", "4c", 0.3501, 0.25, 0.0154]], "relaxed_in": "r²SCAN+rVV10", "starting_structure": "a measured one from the Crystallography Open Database"}, "values": {"host_band_gap_eV": 1.18, "stable_charges": [0, -1], "transition_levels": [{"charges": "0/-1", "above_valence_band_eV": 0.0, "below_conduction_band_eV": 1.18, "kind": "shallow acceptor"}]}, "ground_state": {"method": "r²SCAN+rVV10", "program": "our DFT code", "energy_above_hull_meV_per_atom": 0, "magnetic_order": "none"}, "notes_on_the_results": {"notes": ["VASP then ran HSE06 on three of the defect's structures and on the perfect cell, with the atoms held. Those are the states that were stable in r²SCAN or might become so, and the hybrid hasn't tested any other charge. The valence-band top is the perfect cell's highest level, moved by r²SCAN's step from its k-point to the true top, and the gap of 1.2 eV is HSE06's by our DFT code. These values leave out spin–orbit coupling, which narrows the ground state's gap by 0.02 eV.", "As the Fermi level rises through the gap, the defect's charge goes from 0 to −1. (0/−1) is shallow: no deeper state of its hole was found, and a hydrogen-like model with a calculated band mass of 0.48 free-electron masses binds it by under 0.01 eV. No positive state was found to be stable in the gap (though the crossing (+1/−1) lies only 0.10 eV inside the valence band).", "Counting from the valence-band top, the study from r²SCAN+rVV10's energies, in the same gap, has (0/−1) shallow, under 0.01 eV from the valence-band top by a hydrogen-like model.", "At a charge of −1, it has 3 Sn at 2.14 Å, where S had 3 Sn at 2.64 Å, and lies 0.4 Å off the site.", "At a charge of +1 at least one starting structure didn't settle, or rearranged the whole cell, and is left out.", "The remaining notes are on the crystal's structure and ground state.", "At its size, the gap in r²SCAN+rVV10 is typically 20 to 40% too narrow, by our tests, and can be under half the real one."]}, "run_times": {"this_property": ["Our DFT code, r²SCAN single point, 2 runs (8 atoms): 4 s (50 k-points) and 9 s (210 k-points) on 4 vCPUs (Intel Xeon 6975P-C).", "Our DFT code, r²SCAN single point with band energies, 5 runs (8 atoms): from 5 s (50 k-points, bands at 6 k-points) to 11 s (50 k-points, bands at 35 k-points) on 4 vCPUs, summing to 38 s.", "Our DFT code, HSE06 single point with band energies (8 atoms, 72 k-points, bands at 8 k-points): 2.0 min on 16 vCPUs (AMD EPYC).", "Our DFT code, r²SCAN DFPT Γ-point phonons, permittivity and Born charges with their ground state (8 atoms, 120 k-points, 360-point k-mesh for the density and further k-points of its own for the field's response): 6.5 min on 4 vCPUs (Intel Xeon Platinum 8488C).", "pydefect, finite-size charge corrections, 9 runs: 2 to 3 s each on 4 vCPUs (AMD EPYC), summing to 19 s.", "Its runs, timed or not, include those on the perfect crystal, and the semilocal search for the defect's structures."]}}